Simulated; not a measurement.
{"formula": "NaY3SiS7", "space_group": "P6_3", "property": "surface energy and band edges", "of": {"face": "(1 0 -1 1)", "terminations": ["S, with half a plane of S at 0.80 Å, Y (out of YS) at 1.20 Å and Na at 1.57 Å beneath it as cut", "S (out of YS), with half a plane of S at 0.32 Å and Y at 1.23 Å beneath it as cut"]}, "method": {"name": "r²SCAN on a slab", "program": "dft"}, "notes": ["The cut isn't flat, but goes round some atoms.", "The cut breaks 16.5 Y–S (2.78 to 3.21 Å) and 2.9 Na–S (2.70 Å) bonds per nm², for the two new faces together.", "The slab's two sides differ, so its energy and stress are their means, and any pair of numbers is in the order of the terminations.", "The slab is bare and stoichiometric. A learned potential (PET-OMat) chose its cut.", "The remaining notes are on the crystal's structure and ground state.", "The gap in r²SCAN is typically 20 to 30% too narrow, by our tests."], "caution": "Some of these results are doubtful; see the notes after them.", "values": {"mean_surface_energy_J_per_m2": null, "ionisation_energy_eV": null, "electron_affinity_eV": null}, "structure": {"cell": {"a": 9.945, "c": 5.742}, "sites": [["Na", "2a", 0, 0, 0], ["Y", "6c", 0.1315, 0.3623, 0.2849], ["Si", "2b", "1/3", "2/3", 0.8727], ["S", "2b", "1/3", "2/3", 0.5055], ["S", "6c", 0.0971, 0.2612, 0.7472], ["S", "6c", 0.1087, 0.5853, 0.0223]], "relaxed_in": "r²SCAN", "starting_structure": "a measured one from the Crystallography Open Database", "slab": {"atoms": 120, "thickness_A": 23.9, "surface_cell": {"a": 9.94, "b": 11.48, "gamma": 64.3}}}, "ground_state": {"method": "r²SCAN", "program": "dft", "energy_above_hull_meV_per_atom": 60, "magnetic_order": "none"}, "notes_on_the_results": {"notes": ["As cut, the slab has an electric field inside, from a polar cut or from charge that passes between its sides, and it wasn't relaxed. Another termination of this face needn't have one. Such a field tilts a slab's levels, and makes its energy depend on its thickness. So its figures are unreliable, and none is given as a value."], "on_the_method": {"known_error": "None applies, since it gives no value."}}, "run_times": {"this_property": ["The learned potential PET-OMat, first guess at the structure, which DFT may not use (24 atoms): 7 s on 4 vCPUs (Intel Xeon).", "The learned potential PET-OMat, screening and relaxations of candidate slabs, 5 runs (at most 128 atoms): from 55 s (1 face) to 8.6 min (13 faces) on 16 vCPUs (AMD EPYC), summing to 14 min.", "r²SCAN relaxation in a fixed cell, 4 runs (cell with vacuum): from 36 s (48 atoms, 6 k-points, 6 steps) to 89 s (120 atoms, 3 k-points, 6 steps) on 16 vCPUs (Intel Xeon), summing to 4.0 min.", "r²SCAN single point, 14 runs: from 21 s (72 atoms, 3 k-points, cell with vacuum) to 13 min (120 atoms, 24 k-points, cell with vacuum) on 16 vCPUs (Intel Xeon), summing to 33 min.", "r²SCAN single point, 5 runs (24 atoms): from 30 s (36 k-points) to 84 s (42 k-points) on 4 vCPUs (Intel Xeon), summing to 4.3 min.", "r²SCAN single point with band energies, 2 runs (bands at 18 k-points, cell with vacuum): 89 s (72 atoms, 12 k-points) and 6.4 min (120 atoms, 8 k-points) on 16 vCPUs (Intel Xeon).", "r²SCAN single point with band energies (24 atoms, 36 k-points, bands at 1 k-point): 34 s on 4 vCPUs (Intel Xeon).", "HSE06 single point with band energies (24 atoms, 36 k-points, bands at 3 k-points): 1.7 min on 16 vCPUs (Intel Xeon).", "HSE06 single point, 2 runs (cell with vacuum): 2.1 min (48 atoms, 6 k-points) and 4.0 min (72 atoms, 3 k-points) on 16 vCPUs (Intel Xeon).", "Together these used 18 vCPU-hours.", "These runs were for 6 cuts of its faces together."]}}